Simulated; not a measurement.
{"formula": "Ca2AgZn3Al4", "space_group": "P-4m2", "property": "orbital make-up of the electronic states", "method": {"name": "r²SCAN, with Löwdin's projections of the states", "program": "our DFT code", "known_error": "In our tests on 61 crystals, our DFT code and VASP agreed within 0.05 eV on a centre and 1 point on a share nine times in ten, but another choice of orbitals often changes a share by 10 to 60% of itself, and typically moves a centre by 0.1 eV, or by 0.3 for an early metal's d and 0.7 for a metal's p."}, "notes": ["Our DFT code projects the states on free atoms' orbitals, made orthogonal by Löwdin's method, and our own script averages over energy, so counts and shares are approximate.", "A shell's centre is the mean energy of the middle 80% of its filled states, over all its element's atoms, and its marks are the means around their 10% and 90% points. Its count includes its share of the bonds, so a formally empty shell has one too.", "In our tests against measurement (in arXiv:1505.05245 and arXiv:2007.11150), r²SCAN put the d states of Zn and Cd 1.6 to 3.2 eV too high.", "Energies are from the Fermi level, and states are counted down to −12 eV, or −17 for Zn 3d and Al 3p. A shell may have gaps between its marks, so its centre is a mean and needn't be a level. Weight in a distant band can pull a mark far out, and the centre too.", "Densities of states are of both spins, and are converged to about 5%, except beside narrow peaks and in dips. Those at the Fermi level are averaged over about 0.1 eV, so beside a steep edge they take in its tail.", "The rest of the states lies in shells that aren't named, such as most elements' outer s, or in no orbital, as between the atoms. Most metals' empty p shells aren't projected on, so their neighbours' counts and shares take in part of that weight.", "The empty d shell of Ca is projected on for the shares, and not for the counts.", "The d shell of Ca is wide enough to take in part of the neighbours' states, so its weight at the Fermi level can be too high."], "structure": {"cell": {"a": 4.202, "c": 11.061}, "sites": [["Ca", "2g", 0, 0.5, 0.2517], ["Ag", "1a", 0, 0, 0], ["Zn", "1b", 0.5, 0.5, 0], ["Zn", "2g", 0, 0.5, 0.6378], ["Al", "1c", 0.5, 0.5, 0.5], ["Al", "1d", 0, 0, 0.5], ["Al", "2g", 0, 0.5, 0.864]], "relaxed_in": "r²SCAN", "starting_structure": "a calculated one from the Alexandria database"}, "values": {"filled_shells": {"Ag 4d": {"electrons_per_atom": 9.8, "centre_eV": -5.56, "lower_mark_eV": -6.3, "upper_mark_eV": -4.5}, "Zn 3d": {"electrons_per_atom": 9.9, "centre_eV": -7.59, "lower_mark_eV": -7.8, "upper_mark_eV": -7.3}, "Al 3p": {"electrons_per_atom": 3.0, "centre_eV": -2.61, "lower_mark_eV": -6.7, "upper_mark_eV": -0.4}}, "states_at_the_fermi_level_per_eV_per_atom": 0.36, "mean_states_per_eV_per_atom_in_ranges_from_the_fermi_level": {"−1.5 to 0 eV": 0.43, "−0.3 to 0 eV": 0.38, "0 to 0.3 eV": 0.35, "0 to 1.5 eV": 0.28}, "shares_at_the_fermi_level_percent": {"Al 3p": 55, "Ca 3d": 21, "Ag 4d": 2, "Zn 3d": 1, "the rest": 21}, "states_at_the_fermi_level_per_eV_per_atom_of_its_element": {"Ca 3d": 0.38, "Ag 4d": 0.074, "Zn 3d": 0.012, "Al 3p": 0.49}}, "ground_state": {"method": "r²SCAN", "program": "our DFT code", "energy_above_hull_meV_per_atom": 49, "magnetic_order": "none"}, "notes_on_the_results": {"notes": ["Within 1.5 eV of the Fermi level the density of states, per eV and atom and averaged over about 0.1 eV, is highest (0.47) at −0.40 eV. It stays above half of that from −2.98 to +0.93 eV, which reaches beyond those 1.5 eV. Within 1.5 eV of the Fermi level it is lowest (0.18) at +1.10 eV."]}, "run_times": {"this_property": ["Our DFT code, r²SCAN single point with density of states, 2 runs (10 atoms, 324 k-points, 1,536-point k-mesh for the density of states): 27 to 28 s each on 16 vCPUs (AMD EPYC).", "Of these, the runs added for the analysis of the shells (methods run: r²SCAN) used 7.2 vCPU-minutes.", "Of these, the runs added for the analysis of the Fermi level (methods run: r²SCAN) used 7.5 vCPU-minutes.", "A calculation may also rest on runs that weren't added for it."]}}